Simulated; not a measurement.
{"formula": "ZnGa5Sn", "space_group": "P4/mmm", "property": "optical response and colour of a metal", "method": {"name": "r²SCAN", "program": "dft", "known_error": "In our tests on 21 metals, its reflectance near 633 nm missed the measured one by 4 percentage points in the median, but by 19 to 28 in copper, TiN and AuAl₂, and in an earlier test by 38 in VN."}, "notes": ["The spectrum is that of independent particles, without local fields or spin–orbit coupling. The free electrons' damping isn't calculated, but taken as 0.1 eV. The transitions between bands are smeared by 0.1 eV, and their lifetimes, which would smooth peaks and dips, are left out.", "A reflectance is a flat surface's at normal incidence, and the colour is that of its mirror reflection in daylight. They and ε are means over polarisations. The film is free-standing and has that mean ε, and the sunlight is AM1.5G. The sphere is far smaller than the wavelength, and a value for a range is a mean over photon energy.", "The lowest plasmon is taken as the first energy at which ε₁ rises through zero with an ε₂ under 2, or under 5 if that zero is sharp. The strongest peak of energy loss can lie far higher. Over 8 eV ε₁ often grazes zero, so the plasmon can be many eV wide, and another zero could have counted. Its energy hasn't been tested against measurement.", "The remaining notes are on the crystal's structure and ground state.", "r²SCAN puts grey tin, the reference for Sn, about 0.1 eV per atom too far below white tin, the metal (against the real difference in Mehl et al., arXiv:2010.07168). So a metal's formation energy can be about 0.1 eV too high for each Sn atom, as our fit to measured intermetallics also finds, with a wide scatter. That changes its energy above the hull only where elemental Sn is a competing phase."], "values": {"unscreened_plasma_energy_of_free_electrons_eV": 8.94, "least_unscreened_plasma_energy_over_polarisations_eV": 8.74, "polarisation_of_plasmon_and_onset": "none, as they are those of the mean ε", "lowest_plasmon_eV": 13.63, "interband_onset_eV": null, "reflectance_percent": {"450 nm": 86, "550 nm": 87, "633 nm": 89, "650 nm": 89}, "permittivity_at_633_nm": {"ε1": -47, "ε2": 23}, "interband_ε2": {"0.5 eV": 113, "0.75 eV": 131, "1 eV": 110, "1.25 eV": 81, "1.5 eV": 52, "2 eV": 21, "3 eV": 8.3, "5 eV": 1.9}, "plasmonic_quality_−ε1/ε2_at_633_nm": 2.1, "colour_CIELAB": {"L*": 95, "a*": 0, "b*": 1, "C*": 1}, "sunlight_absorbed_by_an_opaque_piece_percent": 12, "daylight_through_a_10_nm_film_percent": 10, "width_of_hyperbolic_range_eV": 0.0, "absorption_of_a_small_sphere_in_water_um2_per_um3": {"400 to 700 nm": 4.1, "700 to 1350 nm": 0.95}, "mean_interband_ε2_from_800_to_2500_nm": 100}, "structure": {"cell": {"a": 4.081, "c": 8.223}, "sites": [["Zn", "1a", 0, 0, 0], ["Ga", "1c", 0.5, 0.5, 0], ["Ga", "4i", 0, 0.5, 0.2409], ["Sn", "1d", 0.5, 0.5, 0.5]], "relaxed_in": "r²SCAN", "starting_structure": "a calculated one from the Alexandria database"}, "ground_state": {"method": "r²SCAN", "program": "dft", "energy_above_hull_meV_per_atom": 140, "magnetic_order": "none"}, "notes_on_the_results": {"notes": ["The free electrons' plasma energy is 8.94 eV (9.0 across c and 8.7 along c). With the transitions between bands, the lowest plasmon lies at 13.63 eV, where the mean ε₁ rises through zero and ε₂, with the free electrons' part, is 0.17.", "The mean ε₂ of the transitions between bands is already over 1 at 0.3 eV, the lowest energy that is looked at, so no onset is given. A clear window, in which it stays under 1 just above the plasmon, is looked for only where the plasmon lies under 5 eV.", "At 633 nm, depending on the polarisation, it reflects 88% across c and 90% along c, a contrast of 2 points.", "The absorption of a small sphere of it in water has no strong, clear peak between 0.5 and 5 eV, but rises to 42 μm² per μm³ by 5 eV. The sphere's plasmon needs ε₁ near −3.5 and a small ε₂."]}, "run_times": {"this_property": ["r²SCAN single point with independent-particle optics (7 atoms, 432 k-points, 89 bands, k·p interpolation between the k-points): 90 s on 4 vCPUs (AMD EPYC)."]}}